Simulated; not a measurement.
{"film": "amorphous La₂Si₂O₇", "guest": "In", "method": "Plane-wave PAW DFT in our DFT code, at Γ, in fixed periodic cells with one added atom of the guest. Many starts were proposed by a learned potential, and r²SCAN found every structure here, with a cutoff of 330 eV, coarse grids and a held total spin. Energies are single points at those structures, with a free spin and the program's search for lower electronic states, in r²SCAN, r²SCAN+rVV10 and PBEsol at 570 eV, and in HSE06 and DD-PBE0 at 510 eV. (The cutoffs are smooth, and the program's warnings quote their upper ends, 10% higher.) Another method may prefer another site, spin or path than r²SCAN's. DD-PBE0 is PBE0 with 1/ε∞ of exact exchange, here 0.31. A full shell with a wide gap was tested for a magnetic state only in r²SCAN. There is no spin–orbit coupling, and no thermal or zero-point term. A cell's highest filled and lowest empty Kohn–Sham levels are given where they lie at the guest, shifted for its images, which can put them outside the gap.", "cells": "The film is modelled by 6 periodic cells, with no surface, which were chosen from 8 for a low energy, a wide gap and few dangling bonds. First the learned potential PET-MAD-S 1.6 quenched them from the melt at a median rate of about 70 K/ps, with springs to keep hot anions from pairing. r²SCAN, in an earlier build of our DFT code, then aged each by keeping whichever of over 100 local disturbances lowered it, and r²SCAN+rVV10 relaxed it to zero stress. This record uses 2 of them.", "check_against_measurements": "We found no measured energy of solution or charge level to check these against. Ten ions' bonds in silica, two silicate glasses and As₂Se₃ were a mean of 3.7% from those in X-ray absorption, and mostly too long, which missed our mark of 3%. The measured ions have compensating charges nearby, which these lack, and six are in a glass of another composition.", "known_errors": "Cells scatter by a median 0.14 eV, and in 10 trials another seed's first search moved the stablest energy by a mean of 0.15 eV (each about 6% of a typical one), and at worst by 0.65 eV. In cells four times as large, 9 energies at charge +1 moved by a mean of 0.02 eV (about 1%), 16 at +2 by 0.10 eV (2%), and 10 at higher charges by 0.25 eV (5%), and at worst by 0.53 eV. About a tenth of charged sites have a potential that is centred away from the guest, and can be further off. VASP's r²SCAN, at the same structures, differed from 21 energies of solution by a mean of 0.04 eV (1.5%). A search twice as hard found a site over 0.1 eV lower for 16 of 81 charges, and ended that much higher for 3. Real films have rarer and deeper sites, and other defects, than a few small cells do, and their density may differ.", "film_alone": {"atoms_in_a_cell": {"La": 20, "O": 70, "Si": 20}, "density_g_per_cm3": 4.71, "r²SCAN_permittivity_at_Γ_as_a_median_of_three_cells": {"static": 13.55, "optical": 3.24}, "gap_at_Γ_eV": {"r²SCAN": 4.78, "r²SCAN+rVV10": 4.72, "PBEsol": 4.19, "HSE06": 6.01, "DD-PBE0": 7.32}}, "definitions": "An energy of solution is that of moving one atom from its own crystal (tetragonal In, relaxed in each semilocal method on a dense mesh), or from the vacuum, to the lowest site found in a cell. Any electrons go to or from the middle of that method's gap. A real contact sets another Fermi level, and each eV higher adds the charge × 1 eV, so a negative energy needn't mean that the metal dissolves. A charge is the whole cell's, and needn't be the guest's oxidation state. Its images are corrected by Kumagai and Oba's scheme. Charges from 0 to +3 were tried. A learned potential relaxed over 100 starts in a cell, in its voids and its bonds, and at each charge r²SCAN relaxed the lowest few and some others. In cell 1 r²SCAN also started from low sites found there for Ca, W and Na. In cell 2 r²SCAN also started from low sites found there for Fe and La. The guest replaces no atom, so a slow reaction with the film could end lower. A charge has values only if r²SCAN leaves no loose electron, hole or spin in the film in at least half of the cells, though the film's own bonds may take up or give a pair of electrons. A level under 0 or over the gap lies in a band. Two of the film's atoms count as bonded up to 0.33 Å over their covalent radii's sum, unless both are Si, Ge, B or P and they share two or more N, O or C neighbours. A bond is listed as broken or made only if their distance also changes by over 0.5 Å, and a metal's contacts with metals, Si or Ge aren't listed.", "stablest_charge_at_mid-gap": {"r²SCAN": "+3", "r²SCAN+rVV10": "+3", "PBEsol": "+1", "HSE06": "+3", "DD-PBE0": "+3"}, "its_mean_energy_of_solution_eV": {"from_its_crystal": {"r²SCAN": -0.19, "r²SCAN+rVV10": -0.48}, "from_the_free_atom": {"r²SCAN": -2.59, "r²SCAN+rVV10": -3.12, "PBEsol": -2.61, "HSE06": -2.51, "DD-PBE0": -2.88}}, "references'_moments_μB": {"the_free_atom": 1.0}, "mean_charge_levels_over_the_valence_edge_eV": {"r²SCAN": {"+3/+1": 2.43, "+1/0": 3.83}, "r²SCAN+rVV10": {"+3/+1": 2.41, "+1/0": 3.82}, "PBEsol": {"+3/+1": 2.09, "+1/0": 3.48}, "HSE06": {"+3/+1": 3.22, "+1/0": 4.57}, "DD-PBE0": {"+3/+1": 3.99, "+1/0": 5.32}}, "methods_agree_on": {"the_stablest_charge": false, "the_sign_from_its_crystal": false, "the_sign_from_the_free_atom": true}, "by_charge": {"0": {"mean_from_its_crystal_eV": {"r²SCAN": 1.34, "r²SCAN+rVV10": 1.07, "PBEsol": 1.49}, "mean_from_the_free_atom_eV": {"r²SCAN": -1.06, "r²SCAN+rVV10": -1.57, "PBEsol": -1.23, "HSE06": -0.5, "DD-PBE0": -0.57}, "r²SCAN_lowest_sites": {"cell 1": {"the_same_in_VASP_6.6.1_eV": 0.59, "film's_bonds_changed": {"broken": {"La–O": 42, "Si–O": 1}, "made": {"La–O": 40, "Si–O": 1}}, "neighbours_Å": "O 2.28, O 2.48, La 3.52, La 3.56", "guest's_Bader_charge_e": 0.3, "cell's_moment_μB": 1.0, "guest's_Hirshfeld_moment_μB": 0.39, "highest_filled_level": {"over_the_film's_valence_edge_eV": 3.45, "share_on_the_guest": 0.43}, "lowest_empty_level": {"over_the_film's_valence_edge_eV": 4.56, "share_on_the_guest": 0.3}, "atoms_within_3.6_Å_of_the_guest_xyz": "O -1.80 0.37 1.34; O 1.08 -2.22 0.22; O -0.30 -1.73 2.59; O 2.54 -0.33 2.08; Si -3.15 -0.48 1.18; O -1.07 -3.12 -1.08; O 3.39 -0.62 -0.61; La 1.07 3.11 -1.26; Si 0.14 -3.52 -0.08; La -1.03 -1.44 -3.08"}, "cell 2": {"from_its_crystal_eV": 2.1, "film's_bonds_changed": {"broken": {"La–O": 3}, "made": {"La–O": 1}}, "neighbours_Å": "O 2.32, O 2.33, O 2.60, La 3.41", "guest's_Bader_charge_e": 0.3, "cell's_moment_μB": 1.0, "guest's_Hirshfeld_moment_μB": 0.4, "highest_filled_level": {"over_the_film's_valence_edge_eV": 3.23, "share_on_the_guest": 0.43}, "atoms_within_3.6_Å_of_the_guest_xyz": "O -2.20 -0.71 -0.25; O -0.77 -0.81 2.04; O 0.17 0.25 -2.58; O 0.03 1.73 2.70; O -2.18 1.47 -1.90; La 1.34 -1.90 -2.28; Si -3.03 0.27 -1.20; La -2.44 0.84 2.20; La 2.38 0.86 2.28; Si -0.06 -1.99 2.85; O 3.41 -0.59 0.53; O 1.58 -1.65 2.76"}}}, "+1": {"mean_from_its_crystal_eV": {"r²SCAN+rVV10": -0.39}, "mean_from_the_free_atom_eV": {"r²SCAN": -2.5, "r²SCAN+rVV10": -3.03, "PBEsol": -2.61, "HSE06": -2.07, "DD-PBE0": -2.23}, "r²SCAN_lowest_sites": {"cell 1": {"from_its_crystal_eV": -0.78, "the_same_in_VASP_6.6.1_eV": -0.75, "charge_correction_in_that_eV": 0.06, "film's_bonds_changed": {"broken": {"La–O": 42, "Si–O": 1}, "made": {"La–O": 41, "Si–O": 1}}, "neighbours_Å": "O 2.29, O 2.38, O 2.40, O 2.57, La 3.87", "guest's_Bader_charge_e": 0.8, "cell's_moment_μB": 0, "highest_filled_level": {"over_the_film's_valence_edge_eV": 1.07, "share_on_the_guest": 0.51}, "atoms_within_3.6_Å_of_the_guest_xyz": "O 0.93 -2.08 -0.27; O -2.08 0.70 0.92; O -0.45 -1.36 1.92; O 2.12 -0.03 1.44; Si 3.26 0.29 0.31; O -1.29 -2.72 -1.50; Si -0.09 -3.31 -0.59; O 3.19 -0.43 -1.12; O -0.30 0.97 3.27; Si -3.41 -0.18 0.72; Si -0.46 -0.64 3.40; O 3.00 1.85 -0.22"}, "cell 2": {"charge_correction_in_that_eV": 0.04, "film's_bonds_changed": {"broken": {"La–O": 7, "Si–O": 1}, "made": {"La–O": 4, "Si–O": 1}}, "neighbours_Å": "O 2.23, O 2.24, O 2.47, La 3.51", "guest's_Bader_charge_e": 0.79, "cell's_moment_μB": 0, "highest_filled_level": {"over_the_film's_valence_edge_eV": 1.33, "share_on_the_guest": 0.48}, "atoms_within_3.6_Å_of_the_guest_xyz": "O -1.09 1.01 -1.66; O -1.22 1.46 1.18; O -1.54 -1.84 -0.60; O 1.39 1.65 -2.08; O 0.62 -1.62 2.53; Si -0.13 2.18 -2.19; Si -0.57 2.30 2.41; O 2.00 -2.76 0.55; O 1.06 2.01 2.61; La 0.14 -3.39 -0.80; O -2.06 -1.55 2.38; La 3.33 -0.94 -0.62; La -2.19 -0.83 -2.65"}}}, "+2": {"mean_from_its_crystal_eV": {"r²SCAN": 0.48, "r²SCAN+rVV10": 0.18, "PBEsol": 0.77}, "mean_from_the_free_atom_eV": {"r²SCAN": -1.92, "r²SCAN+rVV10": -2.46, "PBEsol": -1.96, "HSE06": -1.62, "DD-PBE0": -1.89}, "r²SCAN_lowest_sites": {"cell 1": {"from_its_crystal_eV": 0.18, "the_same_in_VASP_6.6.1_eV": 0.24, "charge_correction_in_that_eV": 0.44, "film's_bonds_changed": {"broken": {"La–O": 42, "Si–O": 1}, "made": {"La–O": 41, "Si–O": 1}}, "neighbours_Å": "O 2.14, O 2.17, O 2.18, O 2.26", "guest's_Bader_charge_e": 1.36, "cell's_moment_μB": 1.0, "guest's_Hirshfeld_moment_μB": 0.5, "highest_filled_level": {"over_the_film's_valence_edge_eV": 0.74, "share_on_the_guest": 0.49}, "lowest_empty_level": {"over_the_film's_valence_edge_eV": 2.09, "share_on_the_guest": 0.49}, "atoms_within_3.6_Å_of_the_guest_xyz": "O 0.87 -1.87 -0.58; O -0.46 -1.27 1.69; O -1.98 0.77 0.49; O 1.99 0.16 1.07; O -0.31 1.07 2.94; Si 3.21 0.45 -0.01; Si -0.45 -0.53 3.17; Si -0.12 -3.15 -0.91; Si -3.36 -0.07 0.36; O -1.30 -2.56 -1.84; La 1.70 -2.42 1.82; O 3.16 -0.28 -1.44"}, "cell 2": {"from_its_crystal_eV": 0.78, "charge_correction_in_that_eV": 0.27, "film's_bonds_changed": {"broken": {"La–O": 6, "Si–O": 1}, "made": {"La–O": 5, "Si–O": 1}}, "neighbours_Å": "O 2.04, O 2.12, O 2.13, O 2.43, La 3.57", "guest's_Bader_charge_e": 1.37, "cell's_moment_μB": 1.0, "guest's_Hirshfeld_moment_μB": 0.42, "highest_filled_level": {"over_the_film's_valence_edge_eV": 1.86, "share_on_the_guest": 0.41}, "lowest_empty_level": {"over_the_film's_valence_edge_eV": 3.11, "share_on_the_guest": 0.39}, "atoms_within_3.6_Å_of_the_guest_xyz": "O -0.73 -1.66 0.94; O -0.59 0.72 -1.91; O 0.39 1.19 1.73; O -2.23 0.69 0.69; Si 0.18 -2.37 2.09; O -0.85 3.02 -0.56; O -0.01 -2.69 -1.75; La 1.41 2.51 -1.44; O 2.65 1.82 0.60; Si 1.85 1.82 2.00; O 1.71 -2.39 1.63; O 2.67 0.21 -2.11; La -2.73 1.75 -1.43; La 2.53 -2.11 -1.37; Si -3.34 -0.40 1.28"}}}, "+3": {"mean_from_its_crystal_eV": {"r²SCAN": -0.19, "r²SCAN+rVV10": -0.48}, "mean_from_the_free_atom_eV": {"r²SCAN": -2.59, "r²SCAN+rVV10": -3.12, "PBEsol": -2.61, "HSE06": -2.51, "DD-PBE0": -2.88}, "r²SCAN_lowest_sites": {"cell 1": {"from_its_crystal_eV": -0.68, "the_same_in_VASP_6.6.1_eV": -0.61, "charge_correction_in_that_eV": 0.91, "film's_bonds_changed": {"broken": {"La–O": 43, "Si–O": 2}, "made": {"La–O": 41, "Si–O": 2}}, "neighbours_Å": "O 2.02, O 2.15, O 2.15, O 2.15, O 2.21", "guest's_Bader_charge_e": 1.94, "cell's_moment_μB": 0, "highest_filled_level": {"over_the_film's_valence_edge_eV": -0.4, "share_on_the_guest": 0.01}, "atoms_within_3.6_Å_of_the_guest_xyz": "O 0.30 1.00 -1.73; O 2.08 -0.51 0.15; O 0.09 -0.85 1.97; O -1.64 1.13 0.83; O -0.57 -1.92 -0.92; Si -3.09 0.40 0.64; O -3.01 -1.22 0.69; Si 0.17 -3.32 -0.53; Si 3.34 0.54 0.32; La -0.47 -0.58 -3.39; Si 0.11 -0.15 3.49; O 2.79 2.10 0.45"}, "cell 2": {"from_its_crystal_eV": 0.3, "charge_correction_in_that_eV": 0.71, "film's_bonds_changed": {"broken": {"La–O": 8, "Si–O": 1}, "made": {"La–O": 7, "Si–O": 1}}, "neighbours_Å": "O 2.01, O 2.03, O 2.03, O 2.14, O 2.51", "guest's_Bader_charge_e": 1.92, "cell's_moment_μB": 0, "atoms_within_3.6_Å_of_the_guest_xyz": "O 0.09 0.22 -1.99; O 0.05 -1.95 0.56; O 0.63 0.73 1.79; O -2.02 0.32 0.63; O -0.52 2.39 -0.58; O 2.73 1.07 0.37; Si 2.14 1.29 1.86; La 1.86 2.02 -1.71; Si 0.77 -2.63 1.87; La -2.62 1.34 -1.55; Si -3.03 -0.89 1.21; La -1.40 1.21 2.96"}}}}, "doubts": ["Some of these results are doubtful; see the notes after them."], "notes_on_the_results": {"doubts": ["At charge 0 in cell 1, the film ends 0.88 eV lower in r²SCAN once the guest is taken out again, and that gain isn't counted.", "At charge +1 in cell 1, the film ends 0.88 eV lower in r²SCAN once the guest is taken out again, and that gain isn't counted.", "At charge +2 in cell 1, the film ends 0.88 eV lower in r²SCAN once the guest is taken out again, and that gain isn't counted."]}, "run_times": ["relaxations with a learned potential, and not DFT, 16 runs (111 atoms): 8 to 44 s each on one shared H100.", "relaxations at each charge, in r²SCAN at the searches' cutoff, in our DFT code, 2 runs (111 atoms): 3,277 to 4,589 s each on 8 vCPUs (AMD EPYC 9755).", "relaxations at each charge, in r²SCAN at the searches' cutoff, in our DFT code, 9 runs (111 atoms): 228 to 1,242 s each on 4 vCPUs (AMD EPYC 9755).", "relaxations of the film with the guest taken out, in r²SCAN at the searches' cutoff, in our DFT code, 7 runs (110 atoms): 342 to 854 s each on 4 vCPUs (AMD EPYC 9755).", "single points in r²SCAN, with the search for lower states, in our DFT code, 7 runs (110 atoms): 93 to 339 s each on 8 vCPUs (AMD EPYC 9755).", "single points in r²SCAN, then r²SCAN+rVV10, then PBEsol, with the search for lower states, in our DFT code, 10 runs (110 to 111 atoms): 94 to 423 s each on 8 vCPUs (AMD EPYC, AMD EPYC 9755, Intel Xeon).", "single points in HSE06, then DD-PBE0, with the search for lower states, in our DFT code, 2 runs (110 atoms): 14 to 22 s each on one H200.", "single points in HSE06, then DD-PBE0, with the search for lower states, in our DFT code, 5 runs (111 atoms): 248 to 928 s each on 16 vCPUs (AMD EPYC 9755).", "single points in HSE06, then DD-PBE0, with the search for lower states, in our DFT code, 3 runs (111 atoms): 16 to 30 s each on one H100.", "the free atom in r²SCAN, in our DFT code (1 atoms): 252 s on 8 vCPUs (AMD EPYC).", "the free atom in r²SCAN+rVV10, in our DFT code (1 atoms): 210 s on 8 vCPUs (AMD EPYC).", "the free atom in PBEsol, in our DFT code (1 atoms): 164 s on 8 vCPUs (AMD EPYC).", "the free atom in HSE06, in our DFT code (1 atoms): 143 s on 8 vCPUs (AMD EPYC).", "the free atom in DD-PBE0, in our DFT code (1 atoms): 610 s on 8 vCPUs (Intel Xeon).", "the guest's own crystal, relaxed in r²SCAN, in our DFT code (1 atoms): 46 s on 8 vCPUs (AMD EPYC).", "the guest's own crystal, relaxed in r²SCAN+rVV10, in our DFT code (1 atoms): 32 s on 8 vCPUs (AMD EPYC).", "the guest's own crystal, relaxed in PBEsol, in our DFT code (1 atoms): 26 s on 8 vCPUs (AMD EPYC)."]}